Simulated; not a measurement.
{"formula": "Cu3VSe4", "space_group": "P-43m", "property": "point defect", "of": {"defect": "V vacancy"}, "method": {"name": "HSE06 supercell at one k-point, with the atoms held where r²SCAN left them after a search in PBEsol, and corrected for its size", "program": "VASP 6.6.1, with our DFT code for the band gap and the permittivities, and pydefect 0.10.1 for the correction", "known_error": "This sort of defect wasn't checked systematically, but donors' levels deeper than 0.1 eV were 0.3 eV from measured ones on average, and anion vacancies' 0.5 eV."}, "notes": ["The remaining notes are on the crystal's structure and ground state.", "r²SCAN puts Cu's and Ag's filled d levels too high, so such a compound's gap is typically 0.6 to 1.1 eV too narrow, and can close."], "caution": "Some of these results are doubtful; see the notes after them.", "structure": {"cell": {"a": 5.582}, "sites": [["Cu", "3c", 0, 0.5, 0.5], ["V", "1b", 0.5, 0.5, 0.5], ["Se", "4e", 0.2573, 0.2573, 0.2573]], "relaxed_in": "r²SCAN", "starting_structure": "a calculated one from the Materials Project"}, "values": {"host_band_gap_eV": 1.73, "stable_charges": [0, -1, -2, -3], "further_charges_may_be_stable": true, "transition_levels": [{"charges": "0/-1", "above_valence_band_eV": 0.5, "below_conduction_band_eV": 1.23}, {"charges": "-1/-2", "above_valence_band_eV": 1.02, "below_conduction_band_eV": 0.71}, {"charges": "-2/-3", "above_valence_band_eV": 1.62, "below_conduction_band_eV": 0.11}]}, "ground_state": {"method": "r²SCAN", "program": "our DFT code", "energy_above_hull_meV_per_atom": 0, "magnetic_order": "none"}, "notes_on_the_results": {"notes": ["Charges from +1 to −5 were calculated, in a supercell of 48 atoms whose images lie 9.7 Å apart. There, at one mean-value k-point, away from Γ, VASP relaxed 37 defect structures with PBEsol, and then, with r²SCAN, the best at each charge that the defect held. A relaxation stops, often at its first step in the second functional, once it is predicted to gain under 4 meV more in the first or 8 meV in the second, and that gain is counted. One that runs out of steps may have up to 50 meV left. The size correction (after Kumagai and Oba) uses a static permittivity of 8.1.", "VASP then ran HSE06 on five of the defect's structures and on the perfect cell, with the atoms held. Those are the states that were stable in r²SCAN or might become so, and the hybrid hasn't tested any other charge. The valence-band top is the perfect cell's highest level, moved by r²SCAN's step from its k-point to the true top, and the gap of 1.7 eV is HSE06's by our DFT code.", "As the Fermi level rises through the gap, the defect's charge goes from 0 to −1, then −2, then −3. (0/−1) lies 0.50 eV above the valence-band top and 1.23 eV below the conduction-band bottom. (−1/−2) lies 1.02 eV above the valence-band top and 0.71 eV below the conduction-band bottom. (−2/−3) lies 1.62 eV above the valence-band top and 0.11 eV below the conduction-band bottom. No positive state was found to be stable in the gap (though the crossing (+1/0) lies only 0.19 eV inside the valence band).", "Counting from the valence-band top, the study from r²SCAN's energies, in the same gap, has (+1/0) at 0.31 eV; (0/−1) at 0.76 eV; (−1/−2) at 1.25 eV.", "At a charge of −3, one Cu atom nearby moves 3.0 Å, into the empty site, and then has 4 Se at 2.35 to 2.55 Å and 5 Cu at 2.52 to 2.68 Å. At a charge of −2, with three unpaired electrons and 60% of the atoms' spin on four Se, its 4 nearest Se (at first 2.35 Å away) move about 0.05 Å outwards, and its 6 nearest Cu (at first 2.79 Å away) move about 0.1 Å inwards. At a charge of −1, with two unpaired electrons and 40% of the atoms' spin on two Se, its 4 nearest Se (at first 2.35 Å away) move by under 0.05 Å on average, and its 6 nearest Cu (at first 2.79 Å away) move about 0.1 Å inwards. At a charge of 0, with one unpaired electron and 30% of the atoms' spin on one Se, its 4 nearest Se (at first 2.35 Å away) move by under 0.05 Å on average, and its 6 nearest Cu (at first 2.79 Å away) move about 0.1 Å inwards.", "At a charge of −3 or above, the vacancy's holes can bond the anions around it in many ways. So further starting structures brought those anions together, or moved one towards the empty site. The most promising new structures, if any, were also relaxed in r²SCAN, and count where it finds them clearly lower. A still lower one isn't ruled out. That near the conduction-band bottom, and at so high a charge, (−2/−3) may not lie in the gap at all, given the error of the correction for the cell's size. Not every starting structure settled in the search for a distortion that traps a hole at a charge of −3, so a lower state at a charge of −2 may have been missed.", "Each charge's spin was chosen at a k-point that splits degenerate levels, and in PBEsol unless another came close there, so a higher one may be the true one. At a charge of −3 it has in effect become Cu on V's site beside a vacancy of Cu. No barrier to that change was calculated, so a plain vacancy may persist, with other levels. Only the nearest neighbours are listed, so longer bonds may be left out.", "The study in r²SCAN has these doubts, which the hybrid hasn't tested. With the Fermi level at the conduction-band bottom, Cu on V's site and a distant vacancy of Cu together cost 1.0 eV less, so there this vacancy may turn into such a pair."]}, "run_times": {"this_property": ["Our DFT code, r²SCAN single point (8 atoms, 54 k-points): 7 s on 4 vCPUs (AMD EPYC).", "Our DFT code, HSE06 single point with band energies (8 atoms, 5×5×5 k-mesh, bands at 4 k-points): 63 s on 16 vCPUs (AMD EPYC).", "Our DFT code, r²SCAN single point with band energies (8 atoms, 108 k-points, bands at 4 k-points): 13 s on 4 vCPUs (Intel Xeon).", "Our DFT code, r²SCAN DFPT Γ-point phonons, permittivity and Born charges with their ground state (8 atoms, 128 k-points, further k-points of its own for the field's response): 59 s on 4 vCPUs (AMD EPYC 9R45).", "pydefect, finite-size charge corrections, 58 runs: 2 to 4 s each on 4 vCPUs, summing to 2.4 min.", "Its runs, timed or not, include those on the perfect crystal, and the semilocal search for the defect's structures."]}}